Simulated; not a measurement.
{"material": "amorphous SiO₂/largely crystalline HfO₂ with an oxide layer of 75% Pb and 25% Sr", "family": "dipole layers between amorphous silica and largely crystalline hafnia", "design": {"dopant": "Pb", "codopant": "Sr", "share": 25}, "added_cations_1e14_per_cm2": {"Pb": 5.44, "Sr": 1.81}, "method": "Learned potentials made this structure. NEP89 quenched the two films, and PET-MAD relaxed them, and then, with every mass set to 25 u, melted the middle of the stack at 5000 K, held it at 3200 K for 4.5 ps, cooled it to 1400 K in 9 ps and then to 100 K, and relaxed it. r²SCAN at 500 eV (PAW, Γ point, dipole correction) then relaxed it for up to 12 steps, towards 0.12 eV/Å. Atoms tagged 0 stayed where the potentials put them, and those tagged 2 moved as one body. The undoped stacks' and crystalline oxides' values were calculated beforehand in the DFT code, with the same PAW files. A threshold shift is the vacuum step of a blank, which is the same stack with a layer of HfO₂, less this stack's.", "check_against_measurements": "This method missed its check: for six elements, differences between mean shifts were 0.32 V off, where 0.25 was allowed and predicting no change gives 0.44. That supports a large change's direction, and not its size. The other quantities are unchecked. No measured shift was compared for Pb. Measured with Sr alone, in other stacks: the most negative of five caps of unknown dose (Kirsch et al., Applied Physics Letters, 2008), whose shifts were 0.25 to 0.6 V in size (Sivasubramani et al., VLSI Symposium 2007).", "limits": "There is no silicon channel, gate metal or fixed charge, and the layer was put at the interface by hand. The potentials have no explicit long-range electrostatics. PET-MAD's energies favour large dipoles more than r²SCAN's do, so it probably exaggerates differences between layers. The slab's free faces can set its gap. The melt's height is fixed by an assumed volume for each oxide, which the added thickness mostly repeats.", "note": "This is one small glass. Its step scatters from glass to glass by 0.6 to 1.2 V, depending on the layer, so only the mean of many is a prediction. A state's shares are as the DFT code divides it among the atoms, and another division would give other shares.", "zero_of_the_shifts": "The blank only adds HfO₂ to HfO₂, which should shift nothing, yet its vacuum step lies 0.26 ± 0.05 V from that of the stack with no layer, for an unknown cause. So the zero of these shifts is unsure by about that much, and those from the blank were mostly more negative than the measured ones.", "threshold_shift_of_all_cells_V": {"mean": -1.01, "standard_error": 0.082, "cells": 128, "mean_from_the_stack_with_no_layer": -0.745}, "r2SCAN": {"vacuum_step_hafnia_less_silica_eV": -0.299, "slab_gap_eV": 3.893, "highest_filled_state_shares": {"Si": 0.02, "O": 0.76, "Hf": 0.02, "Pb": 0.2, "Sr": 0.0}, "lowest_empty_state_shares": {"Si": 0.02, "O": 0.43, "Hf": 0.07, "Pb": 0.47, "Sr": 0.0}, "threshold_shift_V": -1.395, "largest_force_left_eV_per_angstrom": 0.148, "dopants": {"Pb": {"effective_coordination_number": 4.92, "oxygen_bond_angstrom": 2.476, "share_of_its_oxygens_on_Si": 0.59, "share_of_its_oxygens_on_Hf": 0.76}, "Sr": {"effective_coordination_number": 5.07, "oxygen_bond_angstrom": 2.541, "share_of_its_oxygens_on_Si": 0.42, "share_of_its_oxygens_on_Hf": 0.58}}, "Si_O_Si_bridges": 40, "oxygens_on_one_Si": 16, "O_O_bonds": 0}, "structure_from_the_learned_potentials": {"cell_angstrom": [10.5, 10.5, 29.0], "elements": "Si O O O O O Si O O O O O Si Si O Si O O O Si O O O Si O Si Si Si O O Si Si O Si Si Si O O O Si Si O Si O O Si O O O O O Si O Si O O O O Si O Si O Si O O O O O O O O O O O O O O O Hf Hf O O O O O Hf Hf Hf Hf O O O O O O O Hf O Hf Hf O Hf O Hf Hf O O O O O Hf O O O O O O Hf O O O Hf O O Hf Hf O Hf O O Hf O Hf Hf O Hf O O O O O O Hf Hf Pb O Sr O Pb O O O Pb O O Pb Sr Pb O Pb", "tags": "1101111100111111100001001000011101100010000010000010101010100010111001111112221212212121112122112122222122211121121221121211111222122122111222111111111111111111", "positions_angstrom": [[0.688, 2.082, 11.399], [5.417, 7.826, 14.601], [5.498, 1.942, 7.572], [5.047, 8.147, 12.003], [7.877, 9.156, 15.051], [1.673, 5.573, 9.936], [3.172, 5.593, 9.342], [1.438, 0.788, 11.954], [8.62, 5.064, 6.472], [3.021, 6.167, 7.778], [7.469, 1.236, 15.279], [10.018, 2.258, 15.312], [0.942, 6.951, 10.391], [0.273, 3.258, 14.289], [6.407, 5.349, 14.769], [4.904, 8.85, 13.501], [4.067, 6.639, 10.219], [2.45, 4.68, 5.569], [6.457, 4.384, 7.801], [3.416, 8.642, 6.033], [3.221, 0.674, 7.212], [8.125, 6.131, 9.03], [1.993, 8.897, 6.829], [6.089, 3.212, 6.75], [4.596, 3.44, 14.794], [8.752, 9.887, 7.094], [2.376, 6.126, 6.264], [6.188, 8.374, 7.584], [5.011, 3.895, 5.746], [3.709, 1.579, 9.675], [3.427, 2.933, 10.686], [9.208, 7.609, 12.182], [9.232, 0.253, 5.795], [7.328, 7.187, 10.009], [4.83, 5.026, 14.399], [0.744, 7.982, 7.356], [3.233, 3.182, 7.565], [9.786, 8.64, 7.267], [0.801, 7.755, 8.966], [7.53, 5.58, 7.588], [8.826, 3.444, 6.374], [0.48, 1.343, 7.412], [0.002, 1.269, 5.853], [3.533, 9.895, 5.003], [3.908, 4.199, 9.772], [3.462, 3.5, 5.966], [7.404, 2.807, 5.902], [4.726, 8.61, 6.966], [8.807, 0.345, 8.414], [3.287, 2.171, 5.059], [5.888, 10.188, 13.552], [3.953, 1.818, 8.114], [1.839, 3.108, 10.868], [2.821, 0.724, 5.606], [5.512, 10.243, 16.068], [9.991, 2.781, 5.446], [1.873, 3.234, 14.555], [9.069, 2.975, 7.916], [5.012, 6.574, 11.553], [6.768, 6.92, 7.166], [9.789, 1.638, 8.473], [0.836, 6.633, 6.426], [6.738, 10.33, 14.971], [7.237, 9.408, 6.92], [1.861, 7.857, 11.318], [10.239, 1.85, 10.04], [10.174, 4.773, 14.551], [3.229, 7.18, 5.352], [1.272, 0.677, 5.092], [8.231, 8.118, 10.962], [10.103, 8.748, 12.818], [6.342, 8.261, 9.208], [4.174, 4.061, 17.926], [8.954, 5.244, 20.284], [8.416, 3.331, 17.861], [10.104, 5.459, 23.948], [2.047, 5.465, 23.987], [7.615, 3.717, 22.179], [8.807, 1.677, 16.81], [0.899, 0.21, 23.568], [8.342, 6.831, 13.348], [10.142, 3.709, 21.99], [2.048, 8.959, 23.987], [6.503, 7.78, 17.146], [4.849, 5.471, 23.929], [10.126, 0.455, 19.704], [3.48, 8.964, 22.453], [7.808, 3.743, 19.688], [2.175, 8.226, 18.791], [3.329, 9.202, 13.538], [4.85, 1.97, 23.931], [3.987, 7.318, 18.167], [10.141, 7.211, 21.991], [4.89, 7.216, 21.97], [3.452, 2.162, 20.248], [4.836, 0.342, 18.791], [8.732, 5.467, 22.475], [10.144, 6.531, 11.314], [8.732, 1.967, 22.475], [0.9, 7.212, 23.57], [7.617, 7.219, 22.18], [6.14, 0.219, 23.562], [4.849, 8.968, 23.927], [7.201, 7.202, 15.404], [0.901, 3.711, 23.57], [2.361, 0.211, 22.169], [4.889, 3.714, 21.974], [3.617, 5.627, 15.306], [9.944, 0.382, 17.703], [3.515, 5.464, 20.342], [6.142, 3.718, 23.562], [8.669, 1.905, 20.346], [6.066, 8.716, 19.538], [7.289, 5.469, 23.992], [0.648, 7.005, 18.251], [2.364, 3.714, 22.172], [10.104, 8.967, 23.947], [4.998, 9.099, 17.655], [6.186, 2.438, 19.811], [2.051, 1.96, 23.987], [1.264, 4.602, 17.104], [6.142, 7.219, 23.559], [6.196, 5.236, 19.724], [1.317, 9.878, 19.549], [4.947, 7.0, 19.907], [4.622, 3.77, 19.814], [2.942, 9.594, 17.569], [3.481, 1.964, 22.455], [7.292, 1.97, 23.997], [7.613, 0.22, 22.181], [2.657, 0.951, 18.768], [7.289, 8.97, 23.993], [3.48, 5.466, 22.455], [6.71, 0.299, 19.854], [2.361, 7.214, 22.168], [8.731, 8.97, 22.473], [8.57, 9.544, 20.177], [2.954, 1.928, 17.064], [0.788, 7.681, 15.369], [4.888, 0.217, 21.974], [10.109, 1.961, 23.943], [10.14, 0.207, 21.988], [2.923, 3.9, 16.336], [0.156, 6.159, 16.422], [2.144, 7.118, 13.575], [8.743, 6.461, 16.523], [0.888, 4.358, 19.834], [3.454, 8.474, 20.343], [5.534, 1.99, 17.038], [6.486, 6.184, 11.004], [0.956, 1.958, 19.373], [10.424, 2.843, 12.685], [8.164, 4.622, 13.226], [7.376, 0.633, 18.08], [4.613, 5.583, 12.8], [3.439, 1.613, 13.794], [3.011, 9.796, 11.006], [8.343, 7.461, 18.933], [4.235, 2.612, 11.996], [10.316, 9.674, 14.746]]}, "structure_after_r2SCAN": {"cell_angstrom": [10.5, 10.5, 29.0], "elements": "Si O O O O O Si O O O O O Si Si O Si O O O Si O O O Si O Si Si Si O O Si Si O Si Si Si O O O Si Si O Si O O Si O O O O O Si O Si O O O O Si O Si O Si O O O O O O O O O O O O O O O Hf Hf O O O O O Hf Hf Hf Hf O O O O O O O Hf O Hf Hf O Hf O Hf Hf O O O O O Hf O O O O O O Hf O O O Hf O O Hf Hf O Hf O O Hf O Hf Hf O Hf O O O O O O Hf Hf Pb O Sr O Pb O O O Pb O O Pb Sr Pb O Pb", "tags": "1101111100111111100001001000011101100010000010000010101010100010111001111112221212212121112122112122222122211121121221121211111222122122111222111111111111111111", "positions_angstrom": [[0.544, 2.473, 11.36], [5.326, 8.574, 14.057], [5.498, 1.942, 7.572], [5.115, 8.575, 11.514], [7.818, 9.838, 14.632], [1.791, 5.632, 9.996], [3.26, 5.635, 9.316], [1.046, 1.288, 12.315], [8.62, 5.064, 6.472], [3.021, 6.167, 7.778], [7.47, 1.939, 14.685], [10.019, 2.891, 14.866], [1.11, 7.037, 10.418], [0.212, 3.972, 13.907], [6.325, 6.015, 14.457], [5.023, 9.562, 12.819], [4.245, 6.75, 9.928], [2.45, 4.68, 5.569], [6.457, 4.384, 7.801], [3.416, 8.642, 6.033], [3.221, 0.674, 7.212], [8.168, 6.14, 9.002], [1.993, 8.897, 6.829], [6.089, 3.212, 6.75], [4.529, 4.026, 14.494], [8.752, 9.887, 7.094], [2.376, 6.126, 6.264], [6.188, 8.374, 7.584], [5.011, 3.895, 5.746], [3.725, 1.602, 9.674], [3.454, 2.986, 10.637], [9.376, 8.021, 11.957], [9.232, 0.253, 5.795], [7.466, 7.321, 9.911], [4.785, 5.574, 14.101], [0.744, 7.982, 7.356], [3.233, 3.182, 7.565], [9.786, 8.64, 7.267], [0.874, 7.818, 8.975], [7.53, 5.58, 7.588], [8.826, 3.444, 6.374], [0.48, 1.343, 7.412], [0.002, 1.269, 5.853], [3.533, 9.895, 5.003], [3.977, 4.24, 9.737], [3.462, 3.5, 5.966], [7.404, 2.807, 5.902], [4.726, 8.61, 6.966], [8.807, 0.345, 8.414], [3.287, 2.171, 5.059], [6.087, 10.807, 12.899], [3.953, 1.818, 8.114], [1.846, 3.073, 10.625], [2.821, 0.724, 5.606], [5.417, 11.019, 15.418], [9.991, 2.781, 5.446], [1.808, 3.996, 14.088], [9.069, 2.975, 7.916], [5.058, 6.974, 11.3], [6.768, 6.92, 7.166], [9.789, 1.638, 8.473], [0.836, 6.633, 6.426], [6.723, 11.038, 14.407], [7.237, 9.408, 6.92], [2.121, 7.931, 11.253], [10.224, 1.865, 10.029], [10.083, 5.448, 14.253], [3.229, 7.18, 5.352], [1.272, 0.677, 5.092], [8.466, 8.333, 10.629], [10.274, 9.287, 12.306], [6.412, 8.335, 9.167], [4.134, 4.783, 17.36], [8.874, 6.072, 19.657], [8.298, 4.09, 17.248], [10.002, 6.324, 23.344], [1.944, 6.33, 23.383], [7.513, 4.582, 21.575], [8.694, 2.368, 16.298], [0.796, 1.074, 22.964], [8.411, 7.466, 13.148], [10.039, 4.574, 21.386], [1.946, 9.824, 23.383], [6.308, 8.541, 16.666], [4.746, 6.336, 23.325], [10.037, 1.253, 19.152], [3.377, 9.829, 21.848], [7.721, 4.545, 19.073], [2.069, 8.991, 18.232], [3.503, 10.123, 12.769], [4.748, 2.835, 23.326], [3.871, 8.134, 17.597], [10.038, 8.076, 21.387], [4.787, 8.081, 21.366], [3.345, 3.016, 19.673], [4.72, 1.176, 18.209], [8.63, 6.332, 21.871], [10.29, 6.773, 11.339], [8.629, 2.832, 21.87], [0.797, 8.077, 22.965], [7.515, 8.084, 21.575], [6.038, 1.084, 22.958], [4.746, 9.833, 23.322], [7.077, 7.928, 15.015], [0.798, 4.576, 22.965], [2.258, 1.076, 21.565], [4.786, 4.579, 21.37], [3.593, 6.273, 14.969], [9.85, 1.089, 17.162], [3.434, 6.31, 19.739], [6.039, 4.583, 22.958], [8.61, 2.761, 19.751], [5.934, 9.584, 18.995], [7.186, 6.334, 23.388], [0.481, 7.736, 17.817], [2.261, 4.579, 21.568], [10.002, 9.832, 23.342], [4.881, 9.945, 17.086], [6.109, 3.258, 19.222], [1.948, 2.825, 23.383], [1.15, 5.329, 16.701], [6.039, 8.084, 22.955], [6.115, 6.053, 19.13], [1.206, 10.641, 18.992], [4.903, 7.83, 19.294], [4.554, 4.599, 19.252], [2.819, 10.373, 16.98], [3.378, 2.828, 21.851], [7.189, 2.835, 23.393], [7.511, 1.085, 21.576], [2.568, 1.692, 18.272], [7.186, 9.835, 23.389], [3.377, 6.331, 21.85], [6.603, 1.066, 19.318], [2.258, 8.079, 21.563], [8.629, 9.834, 21.869], [8.48, 10.361, 19.661], [2.826, 2.644, 16.554], [0.669, 8.342, 14.984], [4.786, 1.082, 21.369], [10.006, 2.826, 23.339], [10.037, 1.072, 21.384], [2.764, 4.57, 15.896], [-0.018, 6.817, 15.963], [2.507, 7.952, 13.625], [8.585, 7.162, 16.164], [0.853, 5.129, 19.28], [3.357, 9.329, 19.735], [5.483, 2.84, 16.499], [6.599, 6.483, 11.019], [0.874, 2.729, 18.815], [10.315, 3.607, 12.298], [8.036, 5.22, 12.977], [7.276, 1.361, 17.535], [4.52, 6.058, 12.524], [3.143, 1.878, 13.789], [2.058, 10.199, 10.792], [8.499, 8.175, 18.492], [4.138, 2.729, 12.007], [10.243, 10.388, 14.248]]}, "run_times": ["melt and quench of 2 cells with the learned potential PET-MAD, 64 runs (160 atoms): 2,044 to 4,398 s each on 4 vCPUs (AMD EPYC, Intel Xeon).", "r²SCAN relaxation, 128 runs (160 atoms): 132 to 1,260 s each on 16 vCPUs (AMD EPYC, Intel Xeon).", "HSE06 single point, 4 runs (160 atoms): 402 to 963 s each on 16 vCPUs (AMD EPYC, Intel Xeon)."]}